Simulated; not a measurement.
{"material": "P6₂22 NbSi₂(0001) on Pm-3m FeNi₃(111)", "family": "joints between two conductors", "design": {"substrate": "FeNi3", "film": "NbSi2", "fit": 1}, "method": "One abrupt interface between two stoichiometric slabs in vacuum, at 0 K, with the film strained to the substrate. Indices are on the axes of each space group's standard setting. Each crystal was relaxed beforehand in r²SCAN+rVV10 in VASP. The learned potential PET-MAD ranked its faces and endings, and with D3 chose the arrangement, and but for magnetic metals and some other magnets set the film's thinning and inner displacements and each slab's far face, which DFT holds as they are. r²SCAN+rVV10 in our DFT code (PAW, 480 eV, dipole correction) relaxed up to 6 Å on each side of the interface, and the same atoms of each slab alone, for up to three pairs of endings. The values are those of the pair with the highest work of separation less the cost of its two cuts, which is the potential's less what the bare slabs gain in DFT.", "check_against_measurements": {"summary": "The works were compared with published values for 30 pairs. The 6 pairs of solid elements, whose values rest on estimated surface energies, were 0.27 J/m² off (root mean square), but the 24 of a metal on a carbide, nitride or boride, mostly measured as liquid drops and then raised by 28% (the median by which the solid metals' calculated surface energies exceed their liquids' measured surface tensions), were 1.3 J/m² too high on average, and their differences hardly beat predicting none (1.15 against 1.26 J/m²). The work functions of 41 faces, nearly all of elements, were 0.31 eV off, and 0.11 eV too low on average. Works between other compounds, and the distance, are unchecked. About a fifth of the library was added after this comparison: most of its magnets, ordered alloys and semimetals, every crystal of over 24 atoms, and those with Pr, Nd or a noble gas.", "properties": {"work of separation": {"bar": "missed, with an error in a change of 1.18 J/m², against a bar of 0.45 and 1.44 for predicting no change", "least_change_taken_as_resolved": "1.45 J/m²"}, "contact potential": {"bar": "missed, with an error in a change of 0.41 eV, against a bar of 0.30 and 0.82 for predicting no change", "least_change_taken_as_resolved": "0.45 eV"}}}, "warnings": ["Nothing tests how far the two crystals would react in time, or whether this interface could be grown. Other faces, endings or oxygen contents can give very different values."], "substrate": {"formula": "FeNi3", "space_group": "Pm-3m", "lattice_lengths_A": [3.505, 3.505, 3.505], "face": "(111)", "cells_in_the_ending": 1, "outer_planes_before_relaxing": "FeNi₃, FeNi₃ at 2.0 Å", "on_the_relaxed_bare_face": "each element's outermost atom lies at a depth of 0.0 Å for Fe and 0.0 Å for Ni", "bare_work_function_eV": 5.16}, "film": {"formula": "NbSi2", "space_group": "P6_222", "lattice_lengths_A": [4.785, 4.785, 6.576], "face": "(0001)", "cells_in_the_ending": 1, "outer_planes_before_relaxing": "NbSi₂, NbSi₂ at 2.2 Å", "on_the_relaxed_bare_face": "each element's outermost atom lies at a depth of 0.0 Å for Si and 0.1 Å for Nb", "note": "The lattice lengths are the unstrained crystal's, and the bare levels the strained film's.", "bare_work_function_eV": 4.2}, "fit": "1 cell of NbSi₂(0001) on 1 of FeNi₃(111), with [2-1-10] along [10-1], in 21.3 Å² and 42 atoms; the film is strained by +3.6% and +3.6% in the plane and −1.3% along its normal", "values": {"work_of_separation_J_per_m2": 4.63, "shortest_distance_across_A": 2.3, "contact_potential_eV": -0.96}, "standard_errors": {}, "definitions": {"work_of_separation_J_per_m2": "The energy to part the interface into two relaxed slabs, with the film still strained.", "shortest_distance_across_A": "The shortest distance between an atom of the substrate and one of the film.", "contact_potential_eV": "The film's work function less the substrate's, on the bare faces that join."}, "search": ["the learned potential PET-MAD, with D3's dispersion, relaxed 32 placings, and has a work of separation of 4.96 J/m² for this one", "FeNi₃ ends, before relaxing and in one cell of its face, in FeNi₃, FeNi₃ at 2.0 Å", "NbSi₂ ends, before relaxing and in one cell of its face, in NbSi₂, NbSi₂ at 2.2 Å", "NbSi₂ is chiral, and the search may have laid it in either hand", "the potential has no spin, and was given Cr in place of Fe", "in the search, ferromagnetic FeNi₃ kept its bulk's structure throughout"], "other_endings": [], "bonding": "shortest distance across 2.30 Å (Si–Ni, the film's atom first); contacts within 1.17 times their covalent radii and 0.7 Å of both atoms' shortest: Si–Ni 18.8 per nm² at 2.30–2.48 Å, Nb–Ni 4.7 per nm² at 2.37 Å, Si–Fe 9.4 per nm² at 2.46–2.52 Å", "structure": {"cell_A": [[4.956, 0.0, 0.0], [-2.478, 4.292, 0.0], [0.0, 0.0, 36.0]], "symbols": "Fe Ni Ni Ni Fe Ni Ni Ni Fe Ni Ni Ni Fe Ni Ni Ni Fe Ni Ni Ni Fe Ni Ni Ni Nb Si Si Nb Si Si Nb Si Si Nb Si Si Nb Si Si Nb Si Si", "substrate_atoms": 24, "positions_from_the_learned_potential_A": [[2.48, 1.43, 6.54], [-1.24, 3.58, 6.54], [-0.0, 1.43, 6.54], [1.24, 3.58, 6.54], [0.0, 2.86, 8.56], [3.72, 0.72, 8.56], [2.48, 2.86, 8.56], [1.24, 0.72, 8.56], [0.0, 0.0, 10.58], [1.24, 2.15, 10.58], [2.48, -0.0, 10.58], [-1.24, 2.15, 10.58], [2.48, 1.43, 12.61], [-1.24, 3.58, 12.61], [-0.0, 1.43, 12.61], [1.24, 3.58, 12.61], [-0.0, 2.86, 14.63], [3.72, 0.72, 14.63], [2.48, 2.86, 14.63], [1.24, 0.72, 14.63], [0.0, 0.0, 16.65], [1.24, 2.15, 16.65], [2.48, -0.0, 16.65], [-1.24, 2.15, 16.65], [1.49, 2.05, 29.38], [3.94, 0.52, 29.46], [-0.94, 3.59, 29.46], [-0.99, 2.05, 27.32], [1.55, 3.51, 27.31], [1.43, 0.6, 27.31], [0.25, 4.2, 25.17], [0.25, 1.27, 25.17], [2.73, 2.83, 25.17], [1.49, 2.05, 23.02], [4.02, 0.6, 23.02], [-1.04, 3.52, 23.01], [-0.99, 2.06, 20.84], [1.59, 3.5, 20.9], [1.39, 0.62, 20.86], [0.3, 4.18, 18.85], [0.24, 1.36, 18.62], [2.63, 2.77, 18.63]], "relaxed_positions_A": [[2.48, 1.43, 6.54], [-1.24, 3.58, 6.54], [0.0, 1.43, 6.54], [1.24, 3.58, 6.54], [0.0, 2.86, 8.56], [3.72, 0.72, 8.56], [2.48, 2.86, 8.56], [1.24, 0.72, 8.56], [0.0, 0.0, 10.58], [1.24, 2.15, 10.58], [2.48, 0.0, 10.58], [-1.24, 2.15, 10.58], [2.49, 1.43, 12.6], [-1.23, 3.57, 12.61], [0.02, 1.43, 12.58], [1.26, 3.57, 12.61], [0.04, 2.81, 14.62], [3.77, 0.73, 14.58], [2.51, 2.85, 14.68], [1.25, 0.73, 14.59], [0.06, -0.01, 16.67], [1.32, 2.13, 16.86], [2.53, -0.01, 16.4], [-1.16, 2.12, 16.76], [1.45, 2.06, 29.43], [3.9, 0.53, 29.51], [-0.98, 3.6, 29.52], [-1.03, 2.06, 27.38], [1.51, 3.52, 27.37], [1.39, 0.61, 27.37], [0.21, 4.21, 25.22], [0.21, 1.28, 25.22], [2.69, 2.84, 25.22], [1.45, 2.06, 23.05], [3.99, 0.59, 23.06], [-1.09, 3.54, 23.06], [-1.06, 2.06, 20.89], [1.52, 3.55, 20.89], [1.35, 0.59, 20.89], [0.2, 4.21, 18.76], [0.18, 1.36, 18.71], [2.61, 2.79, 18.71]], "largest_force_eV_per_A": 0.03}, "run_times": ["structure search with the learned potential PET-MAD and D3 (42 atoms): 165 s on 16 vCPUs (AMD EPYC).", "r²SCAN+rVV10 relaxation of a slab in our DFT code, 3 runs (18 to 42 atoms): 35 to 1,140 s each on 16 vCPUs (AMD EPYC, Intel Xeon).", "r²SCAN+rVV10 single point of a slab in our DFT code, 3 runs (18 to 42 atoms): 10 to 248 s each on 16 vCPUs (AMD EPYC)."]}